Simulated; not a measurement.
{"step": "cyclo[CH(SiI2)CHCHCHCH]* → cyclo[CH(SiI)CHCHCHCH]* + I*", "face": "C49-TiSi₂(021)", "about": "Part of a network of reactions for the thermal atomic layer deposition of TiSi2 on itself. The slab was cut from the crystal at rev-vdW-DF2's lattice (a = 3.537, b = 13.585, c = 3.572 Å), and is 8.6 Å thick, with its lowest 56% of atoms held and Si outermost. In rev-vdW-DF2 it had the lowest surface energy, by only 0.1%, of 34 endings of 9 low-index faces that aren't polar, each in its smallest cell, at chemical potentials midway between those of the film's equilibria with its two neighbouring solids. In rev-vdW-DF2's tests of this slab with Cl, CO and an adatom, a finer k-mesh than the energies' moved an energy of adsorption by up to 0.010 eV (0.7%), a wider cell (where the site was the same) by 0.01 eV (0.8%), and more held layers by 0.04 eV (3.3%), where the percentages are of those energies' mean size. By rev-vdW-DF2's static energies this ending would take up more Si even at the film's Si-poor limit, so a lone fragment here binds to a face that would probably be partly covered. The solid TiSi2 of a cycle's reactions is the usual form, against which this one's static energy is -0.015 eV an atom in rev-vdW-DF2. The film is taken to be this form of the crystal, though it may grow in another, or be amorphous.", "method": "Plane-wave PAW DFT in our DFT code. rev-vdW-DF2 made the structures and vibrations, from starts that learned potentials proposed, and r²SCAN+rVV10, optB88-vdW and RPBE are single points on those structures. optB88-vdW is close kin to rev-vdW-DF2, so their agreement shows little, and RPBE has no dispersion, so it binds large fragments too weakly. A star marks what is adsorbed. Each fragment is alone in its cell on a clean face, where a film that grows is crowded and rough. Energies are electronic, with no zero-point energy unless they say so. The slab is Ti30Si60, with its lowest 50 atoms held, in a cell of 1.36 nm² by 25 Å, with a dipole correction. Its k-mesh is 2×2 shifted for structures and 3×3 for energies, which are extrapolated from a Gaussian smearing of 0.2 eV. Each energy had a search for lower electronic states. rev-vdW-DF2's also tested for a magnet, and the other methods have spin only where it found one. Wavenumbers are with the slab held still, so by the reduced mass the stretch of a bond to one of its atoms is too low, by up to about half where that atom is much the lighter. Reactants and products are each at their lowest found, and apart, from runs that aren't among those timed here. Atoms count as bonded within 1.22 times the sum of their covalent radii plus 0.1 Å, and hollows of different stacking aren't told apart.", "search": "The learned potential PET-MAD began 18 scans and 40 guesses with the bonds half made, and refined the lowest, which it also tried at 24 other places. Another learned potential climbed from 32 copies of the lowest tops. DFT tried 4 of the lowest paths, and a lower one may exist. Moves between sites and conformers are taken to be faster than the step. One calculator jumped between all these structures, which is the likely cause of any warning on its trajectory's energy.", "known_errors": ["Against 15 barriers of small molecules on Ru, Rh, Ir and NiAl, derived from measurements (three are those of functionals that match molecular beams, one of them RPBE), the mean absolute error was 0.41 eV (46% of the mean size) in rev-vdW-DF2, 0.50 (55%) in r²SCAN+rVV10, 0.35 (39%) in optB88-vdW and 0.16 (18%) in RPBE. On average rev-vdW-DF2 put the 7 from the gas 0.56 eV (77%) too low, the 5 splittings on the surface 0.29 eV (31%) too low and the 3 recombinations 0.28 eV (22%) too high. In rev-vdW-DF2, 29 differences between them of over 0.2 eV (0.87 on average) were 58% off, and 86% had the right sign. So rev-vdW-DF2 missed our pass mark (0.2 eV and 25%, with differences under 50% off and 85% right in sign). RPBE met it. Trends between faces are barely tested. No measured case had a halogen, a precursor or a large ligand, or was on Mo or a silicide.", "A random 162 steps were searched again on PET-MAD alone, about three times as hard and from another seed. In rev-vdW-DF2 its top was over 0.1 eV lower (about 14% of a typical barrier) in 24, and that much higher in 11. Only 10 of the lower ones were converged saddles that lead to the products, and those were at most 0.5 eV lower.", "As a test of the program alone, VASP made r²SCAN+rVV10 single points on the same structures for 1099 steps of smaller fragments without spin. Its barriers differed from our DFT code's by a mean 0.004 eV (0.6% of their mean size), and by at most 0.03."], "outcome": "The top is a saddle that was converged on DFT's forces, with a negative curvature along its mode. DFT relaxations from its two sides gave the structures before and after it. Those could stop at 0.05 eV/Å, so either may be a shelf and no true minimum.", "top_above_the_reactants_eV": {"rev-vdW-DF2": 0.09, "r²SCAN+rVV10": 0.06, "optB88-vdW": 0.01, "RPBE": -0.09, "range": "0.18 eV, of values near zero (0.08 eV without RPBE)"}, "reaction_energy_eV": {"rev-vdW-DF2": -0.99, "r²SCAN+rVV10": -1.2, "optB88-vdW": -1.03, "RPBE": -1.23, "range": "0.24 eV, 22% of their mean size (0.21 eV without RPBE)", "signs": "agree"}, "rates": {"about": "By transition-state theory, at kT/h over the highest in free energy of the top and the two sides, with no tunnelling, diffusion or count of equivalent paths. Where two fragments meet, a constant is per site, and is to be multiplied by both coverages. The adsorbate's atoms vibrate harmonically on a rigid slab, with imaginary modes and those under 50 cm⁻¹ raised to that, which understates the entropy of what is loosely bound.", "°C": [200, 300, 400], "forward": {"rev-vdW-DF2_zero_point_change_to_the_top_eV": 0.01, "rev-vdW-DF2_prefactor_over_the_top_at_300_°C_per_s": "1.5e+13", "log10_rate_constant_per_s": {"rev-vdW-DF2": [12.0, 12.3, 12.4], "r²SCAN+rVV10": [12.4, 12.6, 12.7], "optB88-vdW": [13.0, 13.0, 13.1], "RPBE": [13.0, 13.1, 13.1], "range": [1.0, 0.8, 0.7], "range_without_RPBE": [1.0, 0.7, 0.7]}}, "backward": {"rev-vdW-DF2_zero_point_change_to_the_top_eV": -0.01, "rev-vdW-DF2_prefactor_over_the_top_at_300_°C_per_s": "3.6e+12", "log10_rate_constant_per_s": {"rev-vdW-DF2": [1.1, 3.1, 4.5], "r²SCAN+rVV10": [-0.7, 1.6, 3.2], "optB88-vdW": [1.7, 3.6, 4.9], "RPBE": [-0.5, 1.8, 3.4], "range": [2.4, 2.0, 1.7], "range_without_RPBE": [2.4, 2.0, 1.7]}}}, "in_rev-vdW-DF2": {"apart": {"cyclo[CH(SiI2)CHCHCHCH]*": "Si to 1 Si and 1 Ti; I to 1 Ti; C to 1 Si (×4)", "I*": "I to 1 Si and 1 Ti", "cyclo[CH(SiI)CHCHCHCH]*": "Si to 2 Si and 1 Ti; C to 1 Si (×2)"}, "along_the_path": {"before": {"eV_against_the_top_on_the_structures_mesh": 0.0, "parting_Si2–I3_Å": 2.59, "bonded": "Si to 1 Si; C to 1 Si (×2)"}, "top": {"eV_against_the_top_on_the_structures_mesh": 0.0, "parting_Si2–I3_Å": 2.71, "bonded": "Si to 1 Si; I to 1 Ti; C to 1 Si (×2)"}, "after": {"eV_against_the_top_on_the_structures_mesh": -0.5, "parting_Si2–I3_Å": 3.57, "bonded": "Si to 2 Si and 1 Ti; I to 1 Si and 1 Ti; C to 1 Si (×2)"}}, "at_the_top": {"bonds_to_the_slab_Å": {"Si2–Si(s)": [2.29], "I3–Ti(s)": [3.18], "C6–Si(s)": [1.97], "C12–Si(s)": [2.03]}, "own_bonds_Å": {"I1–Si2": 2.49, "Si2–I3": 2.71, "Si2–C4": 1.91, "C4–C6": 1.55, "C6–C8": 1.5, "C8–C10": 1.35, "C4–C12": 1.56, "C10–C12": 1.49}, "bader_charge_e": -1.39, "bader_charges_e": {"I1": -0.45, "Si2": 1.11, "I3": -0.43, "C4": -0.64, "C6": -0.56, "C8": -0.07, "C10": -0.06, "C12": -0.49}, "work_function_eV": {"clean": 4.95, "with_it": 4.6}, "d_band_centre_of_the_bonded_atoms_when_clean_eV": 1.01, "largest_move_of_a_slab_atom_Å": 0.33, "wavenumbers_cm-1": "29i 30 36 40 61 77 120 127 170 207 266 329 365 385 434 585 632 728 748 767 896 902 913 961 985 1020 1040 1083 1123 1146 1209 1220 1298 1519 2839 2973 2996 3092 3111", "structure_Å": "I1 0.00 0.00 3.09; Si2 -0.32 1.91 1.52; I3 1.66 3.66 2.16; C4 -1.87 2.85 2.13; H5 -1.69 2.92 3.22; C6 -1.99 4.30 1.59; H7 -1.20 4.96 1.97; C8 -3.38 4.65 2.02; H9 -3.74 5.67 2.11; C10 -4.11 3.53 2.26; H11 -5.16 3.52 2.56; C12 -3.32 2.29 1.98; H13 -3.52 1.45 2.66; Si(s) 0.70 1.79 -0.53; Ti(s) 2.44 3.91 -0.92; Si(s) -2.01 4.20 -0.38; Si(s) -4.00 1.67 0.17"}}, "notes": ["In RPBE the top lies below the reactants or the products, so the barrier is only the rise to the higher of those."], "run_times": ["a search for a fragment's poses with the learned potential PET-MAD (103 atoms): 792 s on 16 vCPUs (AMD EPYC).", "a search for a step's saddles with the learned potential PET-MAD (103 atoms): 899 s on 16 vCPUs (AMD EPYC).", "rev-vdW-DF2 search for a saddle and its ends in our DFT code, with the learned potential PET-MAD choosing the steps, 2 runs (103 atoms): 763 to 954 s each on 16 vCPUs (AMD EPYC, Intel Xeon).", "rev-vdW-DF2 relaxation of a slab in our DFT code (90 atoms): 52 s on 16 vCPUs (Intel Xeon).", "rev-vdW-DF2 single point on a slab in our DFT code, with a search for lower electronic states, 3 runs (90 to 103 atoms): 31 to 470 s each on 16 vCPUs (AMD EPYC, Intel Xeon).", "r²SCAN+rVV10 single point on a slab in our DFT code, with a search for lower electronic states, 2 runs (90 to 103 atoms): 119 to 178 s each on 16 vCPUs (AMD EPYC).", "optB88-vdW single point on a slab in our DFT code, with a search for lower electronic states, 2 runs (90 to 103 atoms): 33 to 61 s each on 16 vCPUs (AMD EPYC).", "RPBE single point on a slab in our DFT code, with a search for lower electronic states, 2 runs (90 to 103 atoms): 44 to 49 s each on 16 vCPUs (AMD EPYC).", "searches for saddles and their ends with a learned potential, and not DFT (103 atoms): 21 s on one shared H100.", "rev-vdW-DF2 force constants of an adsorbate by finite differences in our DFT code, 3 runs (103 atoms): 517 to 1,081 s each on 16 vCPUs (Intel Xeon)."]}